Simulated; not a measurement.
{"title": "The residual resistivity of RuAl (CsCl type) with Ga on sites of Al, 6.1 for each 100 of all its sites, which is 12% of its Al sites", "composition, at.%": {"Ru": 50.0, "Al": 43.9, "Ga": 6.1}, "the perfect crystal": "RuAl (CsCl type), Pm-3m (221)", "series": ["The residual resistivity of RuAl (CsCl type) with Ga on sites of Al", "The residual resistivity of RuAl (CsCl type) with defects, about 6 for each 100 of all the crystal's sites", "The residual resistivity of aluminides with Ga on sites of Al, about 6 for each 100 of all the crystal's sites"], "method": "The Kubo–Greenwood formula, summed by our own script on the levels and velocities of plane-wave PAW DFT in VASP 6.6.1, in r²SCAN, PBEsol and LDA, all on structures that PBEsol relaxed at 400 eV on 2×2×2 k-points. Each method has one self-consistent run on each cell, on 8 other inequivalent k-points, at 400 eV, with a Gaussian smearing of 0.1 eV and the PBE PAW datasets Al, Ga and Ru. The runs have no spin, and no moments were tried. A periodic cell conducts perfectly by itself, so each one's conductivity, as a mean over directions, was summed with an added scattering rate η of 0.1 to 0.5 eV (a Lorentzian's half width), and fitted to 1/(ρ + aη) + cη. The result is the cells' mean ρ, and the extrapolation is our own. The atoms are at rest, so it leaves out phonons, as well as grain boundaries, surfaces, spin–orbit coupling and localisation beyond the cell.", "structures found by": "Three supercells of different shapes each had 106 Ru and 106 Al sites. In each, 13 random Al atoms were replaced by Ga. Each cell was shaken and relaxed on the learned potential PET-MAD, and PBEsol then relaxed its atoms and its cell. The disorder is frozen in, and wasn't annealed. We didn't calculate whether the crystal would hold so much, or would hold it in this form, so a real film may instead have other defects, clusters or a second phase.", "our tests": "We compared about 680 of our results with about 3 defects for each 100 sites, in PBEsol, with the dilute limit by another method and program, which they needn't match exactly. In hosts with ample carriers, about 530 defects with no spin gave a median of 0.99 times that limit, with four fifths between 0.78 and 1.22 times, and all between 0.3 and 2.5. Another 70 weak scatterers, whose limit is under 5 µΩ·cm, gave 0.8 to 2.3 times, and 34 that were run with spin 0.2 to 1.9. In semimetals and other hosts with few carriers, 46 gave 0.1 to 3.3 times. That leaves out the cases that we call unresolved and ten whose guests lay in another place, and no larger amount was compared. The functionals share these errors, so their spread is no bound on them.", "lab check": "This method narrowly passed its lab check on crystals. r²SCAN (or PBEsol, for three with moments) was off by a factor of 1.32 on average, where our limit for passing is 1.35, against the measured residual resistivities of 21 crystals with 2 to 26% of vacancies or solutes. It gave 0.6 to 1.3 times the measured value, but 3.5 times for one nitride whose perfect crystal is unstable. It put in the right order all ten pairs that differ only in amount, and whose measured values differ by over 20%. None had interstitials or exchanged atoms, and none was of NiAl, TiN, Ru, Mo, Rh or Ir.", "doubts": ["The perfect crystal should give zero, but gives 0.22 µΩ·cm in r²SCAN, 0.24 µΩ·cm in PBEsol and 0.24 µΩ·cm in LDA, as the fit can take low transitions between a crystal's own bands for scattering. This value may be too high by about as much.", "Some of these results are doubtful; see the notes after them."], "the methods' range, as % of their mean": 0, "the first cell": {"vectors, Å": [[-0.001, -11.906, 5.96], [2.977, -5.953, -11.92], [14.883, 2.978, 2.979]], "atoms, Å": [["Al", 4.47, -10.4, -7.45], ["Al", 4.48, -16.35, -4.47], ["Al", 4.44, -13.4, -4.45], ["Al", 4.47, -13.39, -1.49], ["Al", 4.46, -10.42, -4.47], ["Al", 4.46, -10.42, -1.49], ["Al", 4.48, -10.43, 1.49], ["Al", 4.46, -10.41, 4.47], ["Al", 4.46, -7.44, -7.43], ["Al", 4.47, -7.44, -4.47], ["Al", 4.46, -7.44, -1.51], ["Al", 4.46, -7.44, 4.47], ["Al", 4.47, -4.46, -7.45], ["Al", 4.45, -4.46, -4.47], ["Al", 4.47, -4.46, -1.51], ["Al", 7.44, -10.42, -7.43], ["Al", 4.45, -13.39, 1.49], ["Al", 4.47, -1.49, -1.49], ["Al", 4.48, -1.47, 1.49], ["Al", 7.44, -16.39, -4.47], ["Al", 7.44, -13.39, -1.49], ["Al", 7.44, -10.4, -4.47], ["Al", 7.42, -10.42, -1.49], ["Al", 7.44, -10.4, 1.49], ["Al", 7.42, -10.43, 4.47], ["Al", 7.44, -7.44, -7.45], ["Al", 7.44, -7.46, -4.47], ["Al", 7.44, -7.44, -1.49], ["Al", 7.46, -7.44, 1.47], ["Al", 10.44, -13.39, -4.45], ["Al", 7.44, -4.46, -7.47], ["Al", 7.44, -4.46, -1.47], ["Al", 7.46, -4.46, 1.49], ["Al", 10.42, -10.4, -7.45], ["Al", 7.43, -1.49, -1.47], ["Al", 7.44, -1.49, 1.49], ["Al", 10.42, -7.44, -7.45], ["Al", 7.44, -10.42, 7.45], ["Al", 10.41, -13.41, -1.49], ["Al", 10.42, -10.42, -4.49], ["Al", 10.41, -10.42, 1.49], ["Al", 10.42, -7.44, -4.47], ["Al", 10.42, -7.42, -1.49], ["Al", 10.42, -7.44, 1.49], ["Al", 10.44, -7.42, 4.47], ["Al", 13.39, -13.39, -4.47], ["Al", 10.42, -4.46, -7.45], ["Al", 10.43, -4.46, -4.47], ["Al", 10.42, -4.48, -1.49], ["Al", 10.42, -4.46, 1.49], ["Al", 10.42, -4.46, 4.47], ["Al", 10.44, -1.49, -4.49], ["Al", 10.42, -1.49, 1.51], ["Al", 13.4, -7.44, -7.45], ["Al", 10.42, 1.49, 1.51], ["Al", 13.38, -13.39, -1.49], ["Al", 13.39, -10.42, -4.47], ["Al", 13.41, -10.42, -1.49], ["Al", 13.39, -10.42, 1.49], ["Al", 13.41, -10.42, 4.47], ["Al", 13.39, -7.44, -4.47], ["Al", 13.39, -7.44, -1.49], ["Al", 13.39, -7.44, 1.49], ["Al", 13.38, -7.44, 4.47], ["Al", 13.4, -7.44, 7.43], ["Al", 13.4, -4.46, -7.45], ["Al", 13.4, -4.46, -4.47], ["Al", 13.39, -4.46, -1.49], ["Al", 13.4, -4.46, 1.49], ["Al", 13.4, -4.47, 4.47], ["Al", 16.35, -10.42, -4.47], ["Al", 13.39, -1.49, -4.47], ["Al", 13.41, -1.49, -1.49], ["Al", 13.39, -1.48, 1.49], ["Al", 13.4, -1.49, 4.47], ["Al", 13.4, 1.49, 1.49], ["Al", 16.35, -4.48, -7.45], ["Al", 16.37, -10.4, -1.49], ["Al", 16.37, -10.42, 1.49], ["Al", 1.49, -13.41, 1.49], ["Al", 16.37, -7.44, -4.47], ["Al", 16.37, -7.44, -1.49], ["Al", 1.49, -10.42, -1.51], ["Al", 1.49, -10.43, 4.49], ["Al", 16.37, -4.46, -4.47], ["Al", 16.37, -4.46, -1.49], ["Al", 1.49, -7.44, -1.49], ["Al", 1.47, -7.42, 1.47], ["Al", 16.37, -1.49, -4.46], ["Al", 1.49, -4.46, -4.47], ["Al", 1.49, -4.47, -1.49], ["Al", 1.47, -4.48, 1.49], ["Al", 1.49, -1.49, -1.51], ["Ga", 4.46, -7.46, 1.49], ["Ga", 4.46, -4.45, 1.5], ["Ga", 7.44, -13.39, -4.47], ["Ga", 7.44, -7.44, 4.47], ["Ga", 7.44, -4.48, -4.47], ["Ga", 7.45, -13.37, 1.49], ["Ga", 10.42, -10.42, -1.49], ["Ga", 10.42, -10.4, 4.47], ["Ga", 10.42, -1.51, -1.49], ["Ga", 16.37, -13.39, -1.49], ["Ga", 1.49, -10.42, 1.49], ["Ga", 4.47, -13.4, -7.45], ["Ga", 4.47, -7.44, -10.43], ["Ru", 2.98, -11.91, -8.93], ["Ru", 17.86, -2.98, -8.93], ["Ru", 2.97, -14.88, -5.96], ["Ru", 2.97, -14.89, -2.98], ["Ru", 2.98, -11.91, -5.97], ["Ru", 2.98, -11.9, -2.98], ["Ru", 2.97, -11.9, 0.0], ["Ru", 2.97, -11.9, 2.98], ["Ru", 2.98, -8.92, -8.94], ["Ru", 2.97, -8.93, -5.96], ["Ru", 2.98, -8.93, -2.98], ["Ru", 2.98, -8.93, 0.01], ["Ru", 2.97, -8.93, 2.98], ["Ru", 2.98, -5.95, -8.95], ["Ru", 2.98, -5.96, -5.96], ["Ru", 2.97, -5.95, -2.98], ["Ru", 2.99, -5.95, 0.01], ["Ru", 2.98, -5.95, 2.98], ["Ru", 2.98, -2.98, -5.96], ["Ru", 2.98, -2.98, -2.98], ["Ru", 2.98, -2.98, 0.01], ["Ru", 2.97, -0.01, 0.0], ["Ru", 5.96, -14.87, -5.96], ["Ru", 5.96, -14.88, -2.98], ["Ru", 5.95, -11.91, -5.96], ["Ru", 5.96, -11.91, -2.99], ["Ru", 5.96, -11.91, 0.0], ["Ru", 5.95, -11.91, 2.98], ["Ru", 5.95, -8.93, -8.95], ["Ru", 5.95, -8.93, -5.96], ["Ru", 5.95, -8.93, -2.98], ["Ru", 5.95, -8.92, 0.0], ["Ru", 5.96, -8.92, 2.98], ["Ru", 5.95, -8.92, 5.96], ["Ru", 5.94, -5.96, -8.94], ["Ru", 5.96, -5.95, -5.96], ["Ru", 5.96, -5.95, -2.98], ["Ru", 5.94, -5.95, 0.01], ["Ru", 5.95, -5.95, 2.97], ["Ru", 5.96, -2.98, -5.95], ["Ru", 5.96, -2.97, -2.99], ["Ru", 5.95, -2.98, 0.0], ["Ru", 5.95, -2.98, 2.98], ["Ru", 5.95, 0.0, 0.0], ["Ru", 8.92, -14.88, -2.99], ["Ru", 8.93, -11.91, -5.96], ["Ru", 8.93, -11.9, -2.98], ["Ru", 8.93, -11.9, 0.0], ["Ru", 8.94, -11.91, 2.99], ["Ru", 8.93, -8.92, -5.96], ["Ru", 8.94, -8.93, -2.97], ["Ru", 8.94, -8.93, -0.01], ["Ru", 8.93, -8.93, 2.99], ["Ru", 8.93, -8.93, 5.95], ["Ru", 8.94, -5.95, -8.94], ["Ru", 8.93, -5.95, -5.96], ["Ru", 8.92, -5.95, -2.98], ["Ru", 8.93, -5.95, 0.0], ["Ru", 8.92, -5.96, 2.98], ["Ru", 8.92, -2.98, -5.95], ["Ru", 8.92, -2.97, -2.99], ["Ru", 8.94, -2.97, 0.0], ["Ru", 8.93, -2.97, 2.98], ["Ru", 8.94, 0.0, -0.01], ["Ru", 11.91, -14.89, -2.98], ["Ru", 11.9, -11.91, -5.97], ["Ru", 11.9, -11.9, -2.97], ["Ru", 11.9, -11.9, -0.01], ["Ru", 11.9, -11.91, 2.99], ["Ru", 11.91, -8.93, -5.96], ["Ru", 11.9, -8.93, -2.98], ["Ru", 11.9, -8.93, -0.01], ["Ru", 11.91, -8.93, 2.98], ["Ru", 11.9, -8.94, 5.96], ["Ru", 11.9, -5.95, -8.94], ["Ru", 11.91, -5.95, -5.96], ["Ru", 11.91, -5.95, -2.98], ["Ru", 11.91, -5.95, 0.0], ["Ru", 11.91, -5.95, 2.97], ["Ru", 11.9, -5.95, 5.96], ["Ru", 11.91, -2.98, -5.96], ["Ru", 11.91, -2.97, -2.98], ["Ru", 11.9, -2.97, 0.0], ["Ru", 11.91, -2.98, 2.98], ["Ru", 11.9, 0.0, -0.01], ["Ru", 11.91, 0.0, 2.98], ["Ru", 14.89, -14.87, -2.98], ["Ru", 14.89, -11.91, -2.98], ["Ru", 14.89, -11.91, 0.0], ["Ru", 14.88, -11.9, 2.97], ["Ru", 14.88, -8.93, -5.96], ["Ru", 14.88, -8.92, -2.98], ["Ru", 14.88, -8.93, 0.0], ["Ru", 14.89, -8.92, 2.98], ["Ru", 14.89, -8.92, 5.95], ["Ru", 14.88, -5.96, -5.96], ["Ru", 14.88, -5.95, -2.98], ["Ru", 14.88, -5.95, 0.0], ["Ru", 14.88, -5.96, 2.98], ["Ru", 14.89, -5.95, 5.96], ["Ru", 14.89, -2.97, -5.97], ["Ru", 14.88, -2.98, -2.98], ["Ru", 14.88, -2.98, 0.0], ["Ru", 14.88, -2.97, 2.97], ["Ru", 14.88, 0.0, 0.0], ["Ru", 14.89, 0.01, 2.98]]}, "notes_on_the_results": {"doubts": ["In PBEsol and LDA a higher range of η moves the value by over 20%."]}, "run_times": ["relaxations with the learned potential PET-MAD, and not DFT, 4 runs (212 atoms): 24 to 30 s each on 4 vCPUs (AMD EPYC).", "PBEsol relaxation, in VASP, 4 runs (212 atoms): 438 to 621 s each on 32 vCPUs (AMD EPYC).", "r²SCAN single point with optical matrix elements, in VASP, 6 runs (212 atoms): 1,900 to 3,925 s each on 32 vCPUs (AMD EPYC, Intel Xeon).", "PBEsol single point with optical matrix elements, in VASP, 6 runs (212 atoms): 965 to 2,562 s each on 32 vCPUs (AMD EPYC, Intel Xeon).", "LDA single point with optical matrix elements, in VASP, 6 runs (212 atoms): 1,088 to 1,999 s each on 32 vCPUs (AMD EPYC, Intel Xeon)."]}